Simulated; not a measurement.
{"formula": "CaP2O6", "space_group": "Cc", "property": "spin–orbit splittings at the band edges", "method": {"name": "r²SCAN with spin–orbit coupling", "program": "dft", "known_error": "In our tests on 11 semiconductors with no atom heavier than tellurium, r²SCAN's split-off energies were typically 5% under the measured ones (in Carrier and Wei, arXiv:cond-mat/0403409), while its gaps are usually too narrow, and its spin splittings have had only one test against measurement (Sakano et al., arXiv:1205.3005)."}, "notes": ["The bands, and so the gap, were made self-consistent with spin–orbit coupling, with no atom moved.", "Coordinates of k are in the reciprocal axes of the conventional cell.", "The remaining notes are on the crystal's structure and ground state.", "A real form can lie above another if it is made at high pressure or temperature. DFT can also misrank two forms, as r²SCAN puts rutile above anatase, and hcp Co above bcc.", "The gap in r²SCAN is typically 20 to 30% too narrow, by our tests."], "values": {"r²SCAN_gap_without_the_coupling_eV": 6.52, "r²SCAN_gap_with_the_coupling_eV": 6.52, "valence_top_at": "zone-boundary point k = (0, 1, 0)", "conduction_bottom_at": "Γ", "valence_spin_splitting_meV": 0, "valence_spin_splitting_coefficient_α_eV_Å": "under 0.05", "conduction_spin_splitting_meV": 0, "conduction_spin_splitting_coefficient_α_eV_Å": "under 0.05"}, "structure": {"cell": {"a": 13.694, "b": 20.015, "c": 6.757, "beta": 94.62}, "sites": [["Ca", "4a", 0, 0.0526, 0], ["Ca", "4a", -0.0005, 0.432, 0.508], ["Ca", "4a", 0.2429, 0.3096, 0.5157], ["Ca", "4a", 0.2569, 0.1919, 0.9923], ["P", "4a", 0.0733, 0.2939, 0.1738], ["P", "4a", 0.0854, 0.1681, 0.6642], ["P", "4a", 0.1696, 0.0703, 0.3736], ["P", "4a", 0.1854, 0.4452, 0.8353], ["P", "4a", 0.3173, 0.445, 0.1964], ["P", "4a", 0.3497, 0.0674, 0.6288], ["P", "4a", 0.4196, 0.1774, 0.3646], ["P", "4a", 0.4368, 0.3131, 0.8367], ["O", "4a", 0.0163, 0.2299, 0.2362], ["O", "4a", 0.0295, 0.3059, 0.951], ["O", "4a", 0.0558, 0.3516, 0.3047], ["O", "4a", 0.0768, 0.146, 0.873], ["O", "4a", 0.1029, 0.0159, 0.2922], ["O", "4a", 0.109, 0.4895, 0.9065], ["O", "4a", 0.1126, 0.1048, 0.5414], ["O", "4a", 0.1565, 0.2236, 0.6451], ["O", "4a", 0.1522, 0.3902, 0.6963], ["O", "4a", 0.1785, 0.2745, 0.1696], ["O", "4a", 0.2069, 0.1196, 0.2351], ["O", "4a", 0.2505, 0.4124, 0.0183], ["O", "4a", 0.2586, 0.0347, 0.502], ["O", "4a", 0.2658, 0.4856, 0.7288], ["O", "4a", 0.3183, 0.1124, 0.7867], ["O", "4a", 0.3172, 0.4007, 0.3732], ["O", "4a", 0.3396, 0.2787, 0.8297], ["O", "4a", 0.3515, 0.2301, 0.4209], ["O", "4a", 0.4037, 0.1073, 0.4674], ["O", "4a", 0.4174, 0.0121, 0.6981], ["O", "4a", 0.4175, 0.4629, 0.1406], ["O", "4a", 0.4217, 0.1623, 0.1483], ["O", "4a", 0.4393, 0.3802, 0.745], ["O", "4a", 0.4789, 0.3134, 0.0656]], "relaxed_in": "r²SCAN", "starting_structure": "a measured one from the Crystallography Open Database"}, "ground_state": {"method": "r²SCAN", "program": "dft", "energy_above_hull_meV_per_atom": 18, "magnetic_order": "none"}, "notes_on_the_results": {"notes": ["Without the coupling, neither edge is a threefold level that lies clear of the other bands, so no split-off energy is given.", "Spins at the valence edge: the band's two branches lie within 1 meV of each other. Near the zone-boundary point k = (0, 1, 0) they have no splitting that is linear in k, or one with a coefficient under 0.05 eV Å.", "Spins at the conduction edge: the band's two branches lie within 1 meV of each other. Near Γ they have no splitting that is linear in k, or one with a coefficient under 0.05 eV Å.", "The remaining notes are on the crystal's structure and ground state.", "The crystal lies 18 meV per atom above another structure of this formula, a measured one (COD 4000621) in space group Cc too but with its atoms arranged differently."]}, "run_times": {"this_property": ["r²SCAN+SOC single point with band energies (72 atoms, 12 k-points, with a search for the band edges over many further k-points): 9.3 min on 16 vCPUs (AMD EPYC)."]}}